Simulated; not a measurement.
{"formula": "CeCuGa3", "space_group": "I4mm", "property": "electric field gradients and quadrupole couplings", "method": {"name": "r²SCAN", "program": "dft", "known_error": "In our tests on 74 crystals, none a known magnet or with a U, 83 quadrupole couplings lay typically 10% from the measured ones, but small ones can be far off, and in four salts with nearly degenerate d orbitals Fe's Mössbauer splittings were mostly 1.6 to 3 times too large."}, "notes": ["The gradients are for atoms at rest. Vzz is the tensor's principal value of largest size. A coupling is the size of eQVzz/h, for the isotope's tabulated quadrupole moment Q (Stone, IAEA, INDC(NDS)-0833, 2021). A site's number counts its element's sites in the structure's order.", "Spin–orbit coupling is left out, which can move the gradients at and beside Ce. In our tests it moved some heavy elements' by next to nothing, and Bi's in Bi₂Se₃ by over half.", "The gradients are those of the magnetic state, whose order, uneven filling of the orbitals or slight distortion can give a site a gradient or an asymmetry that the structure's symmetry forbids. Where it makes a site's atoms differ, the largest is given. An NQR line leaves out the hyperfine field of that order, which would split it.", "The remaining notes are on the crystal's structure and ground state.", "r²SCAN leaves the 4f electron of trivalent Ce at the Fermi level, which can make an insulator a metal. A partly filled 4f shell has several states in r²SCAN, and a calculation can end in one that is up to 0.1 eV per atom above the lowest.", "r²SCAN can give a metal moments that are too large, or that the real one lacks, and can choose the wrong order."], "caution": "Some of these results are doubtful; see the notes after them.", "structure": {"cell": {"a": 4.245, "c": 10.329}, "sites": [["Ce", "2a", 0, 0, 0], ["Cu", "2a", 0, 0, 0.3621], ["Ga", "2a", 0, 0, 0.5922], ["Ga", "4b", 0, 0.5, 0.247]], "relaxed_in": "r²SCAN", "starting_structure": "a measured one from the Crystallography Open Database"}, "values": {"sites": {"Ce": {"Vzz_1e21_V_per_m2": null}, "Cu": {"Vzz_1e21_V_per_m2": -0.51, "asymmetry": 0.29, "Vzz_axis": "along c (towards a neighbouring Ga)", "isotope": "63Cu", "quadrupole_coupling_size_MHz": 2.72, "highest_NQR_line_MHz": 1.38}, "Ga1": {"Vzz_1e21_V_per_m2": -1.47, "asymmetry": 0.09, "isotope": "69Ga", "quadrupole_coupling_size_MHz": 6.09, "highest_NQR_line_MHz": 3.05}, "Ga2": {"Vzz_1e21_V_per_m2": 7.12, "asymmetry": 0.73, "isotope": "69Ga", "quadrupole_coupling_size_MHz": 29.4, "highest_NQR_line_MHz": 16.0}}}, "ground_state": {"method": "r²SCAN", "program": "dft", "energy_above_hull_meV_per_atom": 0, "magnetic_order": "antiferromagnetic", "kind_of_order_is_decided_in_this_method": false}, "notes_on_the_results": {"notes": ["In 10²¹ V/m², Vzz comes out as +5.58 (asymmetry 0.14) at Ce. That isn't given as a value, since the f shell may be partly filled, and this calculation can't be relied on for which of its orbitals are filled.", "At Cu, a coarser mesh of k-points changes the gradient by 22%.", "By Löwdin's projections, Cu's d orbitals hold 9.67 electrons, and dxy + dx²−y² − (dxz + dyz)/2 − dz² is −0.01, with z along the axis of Vzz. These counts move charge from anions to cations, so they compare only between sites with like neighbours, and to about 0.03 electron. A positive imbalance makes Vzz more positive, but uneven p orbitals, which aren't counted, often outweigh it.", "At Ga1 and Ga2, a coarser mesh of k-points may change the gradient by up to a quarter, or by 0.04 × 10²¹ V/m² where it is small.", "The remaining notes are on the crystal's structure and ground state.", "Learned potentials relaxed some other structures of this formula and put them higher, and DFT didn't calculate them, so one may still be lower.", "The magnetic order is undecided, since the lowest states are too close to rank with confidence.", "In its magnetic order, a distortion strains the crystal by up to 0.2% and shifts atoms by up to 0.01 Å, which is averaged out in the structure that is given."]}, "run_times": {"this_property": ["r²SCAN single point with electric field gradients, with its SCF unconverged, 6 runs (10 atoms, spin-polarised): from 11 min (1,080 k-points) to 52 min (2,304 k-points) on 16 vCPUs, summing to 3.0 h.", "r²SCAN single point with electric field gradients, 3 runs (10 atoms, spin-polarised): from 17 min (1,080 k-points) to 24 min (2,304 k-points) on 32 vCPUs (AMD EPYC), summing to 60 min.", "r²SCAN single point (10 atoms, 576 k-points, spin-polarised): 13 min on 16 vCPUs (AMD EPYC).", "Together these used 83 vCPU-hours."]}}